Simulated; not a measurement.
{"formula": "HgCr2S4", "space_group": "Fd-3m", "property": "the optical frequencies, with the atoms that move in each", "method": {"name": "lattice dynamics at Γ, starting from the crystal as relaxed in LAK", "program": "VASP 6.6.1", "run_in": "LAK", "as_run": ["VASP calculated the vibrations at Γ from displacements in LAK, for the relaxed crystal, in its magnetic order."], "in_general": "The harmonic frequencies at the zone centre of the primitive cell are calculated in the ground state's own method and magnetic order, for a metal or an insulator. They leave out the longitudinal shift, anharmonicity and the rest of the zone, so they can't show that a crystal is stable. Against 15 or more crystals' measurements, r²SCAN's and HSE06's highest frequency was typically 2 or 3% off, more if soft. Our DFT code gives the force constants, or VASP the forces on displaced atoms, from which our own scripts take them. The scripts impose the crystal's symmetry and the acoustic sum rule, and find the modes."}, "notes": ["VASP calculated the vibrations at Γ from displacements in LAK, for the relaxed crystal, in its magnetic order."], "structure": {"origin_choice": 2, "cell": {"a": 10.447}, "sites": [["Hg", "8a", 0.125, 0.125, 0.125], ["Cr", "16d", 0.5, 0.5, 0.5], ["S", "32e", 0.2662, 0.2662, 0.2662]], "relaxed_in": "LAK", "starting_structure": "a calculated one from the Materials Project"}, "values": {"lowest_optical_vibration_at_Γ_in_cm⁻¹": 62, "highest_vibration_at_Γ_without_the_longitudinal_shift_in_cm⁻¹": 373}, "notes_on_the_results": {"notes": ["Optical vibrations at Γ in cm⁻¹, each with the element that has the largest share of its kinetic energy: 62 (×3, 98% Hg), 69 (×3, 48% Hg), 133 (×3, 57% Cr), 204 (×2, 83% Cr), 230 (×3, 62% Cr), 231 (×3, 100% S), 250 (×2, 100% S), 262 (×3, 99% S), 289 (×3, 57% S), 289 (×2, 83% S), 298 (88% Cr), 311 (×3, 50% Cr), 324 (×3, 99% S), 349 (×3, 61% S), 366 (88% S), 373 (100% S). In a polar crystal these are the transverse frequencies.", "Each element's frequency in cm⁻¹, if one of its atoms moved in every primitive cell, all in step, with the other atoms held, as a root mean square over sites and directions: Hg 75, Cr 245 and S 275. The root mean square of all the frequencies at Γ, with the three acoustic ones as zero, is 247 cm⁻¹."]}, "run_times": {"this_calculation": ["VASP, LAK forces in one displaced cell for Γ phonons, 6 runs (14 atoms, 5×5×5 k-mesh, spin-polarised): 10 to 18 min each on 16 vCPUs, summing to 87 min."]}}